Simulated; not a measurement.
{"title": "Diffusion of Mo through hexagonal NbN, by Nb vacancies", "series": ["Guests in hexagonal NbN, on the Nb site", "Mo in conducting nitrides, on a metal's site"], "method": "Plane-wave PAW DFT in our DFT code, in a neutral periodic cell of the ideal crystal, of fixed size, at 0 K, with no zero-point energy or spin–orbit coupling. The learned potential PET-OMat-S 1.0 proposed starting structures, and gives none of the values. r²SCAN relaxed them with quicker settings: a 2×2×2 k-mesh, a smearing of 0.2 eV, coarser grids, larger cores for a host's late metals, and plane waves that fade out around 390 eV. r²SCAN's energies are single points at those structures, on a 6×6×6 mesh (interpolated from a coarser one) with that cutoff at 510 eV and a search for lower electronic and magnetic states, and are extrapolated from a smearing of 0.1 eV to none. PBEsol, RPBE and optB86b-vdW gave single points on the coarse mesh, with spin only where r²SCAN has moments and with those structures stretched to each one's own lattice, and take r²SCAN's correction for the mesh. ", "search": "The potential found 10 forms and tried 52 paths between them. r²SCAN then made 11 relaxations, screened the saddles that could matter by single points, and made 5 climbing-image elastic bands, from bent starts. No saddle's vibrations were calculated. The search allows one vacancy, within 5.2 Å of the guest, and at most one host atom on a wrong site, so it leaves out clusters of vacancies. This is diffusion through the perfect lattice, while in a real film grain boundaries are often much faster.", "definitions": "The migration barrier is the highest saddle of the lowest path found on which the guest can travel without end, over the defect's lowest form. The pair has to travel as a whole, so the vacancy must also get round the guest, or leave it and come back. A binding energy is positive where the two attract. The activation energies are the highest saddle over the lone guest on its site, with and without the cost of making the vacancy, and hold at low temperature while few guests are paired. But where a vacancy costs less than the binding energy, most guests on these sites are paired in equilibrium, so the one with equilibrium vacancies counts from the pair, and equals the migration barrier. Clusters aren't allowed for. A guest that prefers another sort of site has to pay that difference too. A removed host atom goes to a reservoir at either of two limits. Each is where the host meets that pure element (body-centred cubic Nb; N₂ gas) or, if that comes first, where the other element's vacancies cost nothing. Each method has its own limits, which are named as in r²SCAN. These are outer bounds, which ignore antisites, the host's other compounds and any that the guest would form. A relaxation volume is by how much the defect would swell the crystal at a fixed shape (which the bulk modulus also assumes), and directions are on the conventional cell's three axes.", "known_errors": "Against measurements, the main method's activation energies with equilibrium vacancies, taken at a pure element's chemical potential or midway between the two and not at these records' narrower limits, were 51% off on average (2.25 eV, and at worst 101% too high, for Mo in MoSi₂) for 10 cases in TiC, ZrC, NbC, NiAl, MoSi₂, TiSi₂, CoSi₂ and TiN, and 9 were too high. That misses our mark for the values. The other functionals erred alike. The cell's size and the search's limits explain a part. The rest, which wasn't tested, is probably that real samples are off stoichiometry, and diffuse by clusters of defects or along boundaries. So diffusion in a real film may be many decades faster. The barrier wasn't checked apart from the other terms. In tests, a final mesh 1.6 times as dense moved 9 barriers by 0.01 eV on average (0.4% of their size, and 0.03 eV at most), and 21 vacancies' formation energies by 0.03 eV on average (1.4% of their size, and 0.13 eV at most). Cells of twice the size moved 14 barriers by 0.09 eV on average (3.0% of their size, and 0.39 eV at most), and 12 vacancies' formation energies by 0.07 eV on average (2.3% of their size, and 0.29 eV at most). VASP in our DFT code's place moved 7 barriers by 0.01 eV on average (0.3% of their size, and 0.02 eV at most), and 4 vacancies' formation energies by 0.01 eV on average (0.3% of their size, and 0.02 eV at most). The search can miss a lower path or form. Of 53 routes that a test searched again, twice as hard and with other potentials, 4 ended with a saddle or a resting form over 0.1 eV lower, and 2 with one that much higher, by up to 23% of the barrier. Binding energies are less sure in proportion. The denser mesh moved 7 of them by 0.03 eV on average (9% of their size, and 0.06 eV at most), and the larger cells moved 10 by 0.04 eV (10%, and 0.14 eV at most).", "host": {"name": "hexagonal NbN", "structure": "WC type", "space_group": "P-6m2 (187)", "r²SCAN lattice constants, Å": [2.953, 2.953, 2.876], "r²SCAN bulk modulus, GPa": 332, "supercell": "128 sites, at least 11.5 Å from their images", "formation energy, eV per atom": {"r²SCAN": -1.33, "PBEsol": -1.33, "RPBE": -0.95, "optB86b-vdW": -1.34}, "r²SCAN mean Bader charges, e": {"Nb": 1.59, "N": -1.59}, "r²SCAN chemical potentials, in eV from the pure elements'": {"Nb-rich": {"Nb": 0.0, "N": -2.66}, "N-rich": {"Nb": -2.66, "N": 0.0}}}, "values": {"migration barrier, eV": {"r²SCAN": 3.26, "PBEsol": 3.29, "RPBE": 3.1, "optB86b-vdW": 3.23}, "vacancy's formation energy, eV": {"against pure Nb": {"r²SCAN": 3.69, "PBEsol": 3.69, "RPBE": 3.07, "optB86b-vdW": 3.71}, "Nb-rich": {"r²SCAN": 3.69, "PBEsol": 3.69, "RPBE": 3.07, "optB86b-vdW": 3.71}, "N-rich": {"r²SCAN": 1.03, "PBEsol": 1.03, "RPBE": 1.17, "optB86b-vdW": 1.04}}, "activation energy with equilibrium vacancies, eV": {"Nb-rich": {"r²SCAN": 6.86, "PBEsol": 6.88, "RPBE": 6.09, "optB86b-vdW": 6.85}, "N-rich": {"r²SCAN": 4.2, "PBEsol": 4.22, "RPBE": 4.18, "optB86b-vdW": 4.18}}, "binding energy of the lowest pair, eV": {"r²SCAN": 0.09, "PBEsol": 0.1, "RPBE": 0.09, "optB86b-vdW": 0.1}, "activation energy at a fixed concentration of vacancies, eV": {"r²SCAN": 3.17, "PBEsol": 3.2, "RPBE": 3.01, "optB86b-vdW": 3.14}, "r²SCAN binding energy of a pair 5.11 Å apart, eV": 0.0, "the path's highest hop that moves the guest": {"in which": "the guest moves 1.35 Å", "its top over the lowest pair, eV": {"r²SCAN": 1.87, "PBEsol": 1.67, "RPBE": 1.54, "optB86b-vdW": 1.68}}, "directions": "That barrier is for travel along [0 0 1] or any equivalent. A vacancy that goes further than 5.2 Å from the guest wasn't tried, and might open more directions at that barrier.", "migration barrier in all three dimensions (an upper bound), eV": {"r²SCAN": 3.54, "PBEsol": 3.57, "RPBE": 3.29, "optB86b-vdW": 3.49}, "agreement": "r²SCAN, PBEsol, RPBE and optB86b-vdW put the migration barrier from 3.10 to 3.29 eV, a spread of 6% of r²SCAN's value."}, "rates": {"about": "Each is log₁₀ of a rate in s⁻¹, as ν exp(−E/kT) with that functional's energy. ν is 4.5 THz, the frequency in a sine-shaped well of the limiting hop's r²SCAN height, length and mass. That leaves out the entropy and the number of equivalent hops, which can add two or more decades, and an error of 0.1 eV is 0.75 decades at 400 °C.", "one pair's passages over the highest saddle": {"100 °C": {"r²SCAN": -31.3, "PBEsol": -31.8, "RPBE": -29.2, "optB86b-vdW": -31.0}, "400 °C": {"r²SCAN": -11.7, "PBEsol": -12.0, "RPBE": -10.6, "optB86b-vdW": -11.6}, "800 °C": {"r²SCAN": -2.6, "PBEsol": -2.8, "RPBE": -1.9, "optB86b-vdW": -2.5}}}, "the lowest form, in r²SCAN": {"form": "The guest is on a site of Nb, 0.01 Å from its centre. Empty site: Nb (4.1 Å from the guest).", "guest's nearest atoms' distances, Å": {"N": [2.13, 2.2, 2.2, 2.21, 2.22, 2.22]}, "guest's Bader charge, e": 1.26, "guest's Bader volume, Å³": 12.2, "guest's moment, μB": 0.0, "relaxation volume, Å³": -6.5, "atoms around the guest (x y z from it, Å)": "N 1.38 -0.87 1.37; N -1.46 -0.83 -1.42; N 1.49 -0.82 -1.40; N -1.47 -0.83 1.43; N 0.01 1.71 -1.42; N 0.02 1.70 1.43; Nb 0.04 -0.01 2.87; Nb 0.01 0.01 -2.87; Nb 1.47 -2.53 0.00; Nb -1.47 -2.54 0.00; Nb -2.94 0.01 0.00; Nb 2.95 0.01 0.14; Nb -1.46 2.56 0.00; Nb 1.48 2.57 0.00"}, "the highest saddle, in r²SCAN": {"on a hop in which": "an atom of Nb moves 2.88 Å", "that atom's nearest atoms' distances, Å": {"N": [1.98, 1.99, 2.44, 2.47, 2.51, 2.52], "Nb": [2.51]}, "guest's nearest atoms' distances, Å": {"N": [2.13, 2.18, 2.21, 2.23, 2.24, 2.24]}, "guest's Bader charge, e": 1.3, "guest's Bader volume, Å³": 12.4, "guest's moment, μB": 0.06, "relaxation volume, Å³": -3.5, "atoms around the guest (x y z from it, Å)": "N 1.46 -0.91 1.26; N -1.51 -0.86 1.31; N -1.45 -0.83 -1.46; N 0.07 1.75 1.39; N 0.02 1.70 -1.45; N 1.49 -0.83 -1.45; Nb 0.02 0.01 -2.91; Nb -1.47 -2.52 -0.04; Nb -2.93 0.01 -0.03; Nb -1.43 2.56 -0.02; Nb 1.49 -2.55 -0.05; Nb 2.97 0.00 0.03; Nb 1.48 2.58 -0.03; Nb 1.44 0.28 2.85"}, "path": {"about": "Energies here are r²SCAN's with the quicker settings, over form A, which is the lowest with the final ones. These hops can be repeated without end, and each round advances the guest by 2.88 Å along [0 0 1] on average.", "forms": {"A": {"energy, eV": 0.0, "form": "The guest is on a site of Nb, 0.01 Å from its centre. Empty site: Nb (4.1 Å from the guest)."}, "B": {"energy, eV": 0.18, "form": "The guest is on a site of Nb, 0.09 Å from its centre. Empty site: Nb (2.8 Å from the guest)."}, "C": {"energy, eV": 1.2, "form": "The guest lies off the sites, 1.44 Å from the nearest. Empty sites: Nb (1.4 Å from the guest), Nb (1.4 Å from the guest)."}, "D": {"energy, eV": 1.89, "form": "The guest is on a site of Nb, 0.01 Å from its centre. Empty or shared sites: Nb (3.0 Å from the guest), Nb (4.1 Å from the guest). An atom of Nb (3.3 Å from the guest) lies off the sites, 1.96 Å from an atom of N."}, "E": {"energy, eV": 0.18, "form": "The guest is on a site of Nb, 0.01 Å from its centre. Empty site: Nb (3.0 Å from the guest)."}}, "hops": [{"from": "A", "to": "B", "in which": "an atom of Nb moves 2.88 Å", "top, eV": 3.22}, {"from": "B", "to": "C", "in which": "the guest moves 1.35 Å", "top, eV": 1.85}, {"from": "C", "to": "B", "in which": "the guest moves 1.35 Å", "top, eV": 1.85}, {"from": "B", "to": "A", "in which": "an atom of Nb moves 2.88 Å", "top, eV": 3.22}, {"from": "A", "to": "D", "in which": "an atom of Nb moves 1.32 Å", "top, eV": 1.97}, {"from": "D", "to": "E", "in which": "an atom of Nb moves 1.28 Å", "top, eV": 1.94}, {"from": "E", "to": "D", "in which": "an atom of Nb moves 1.28 Å", "top, eV": 1.94}, {"from": "D", "to": "A", "in which": "an atom of Nb moves 1.32 Å", "top, eV": 1.97}]}, "run_times": ["r²SCAN relaxation of the perfect supercell, in our DFT code (128 atoms): 78 s on 16 vCPUs (AMD EPYC).", "r²SCAN single points at the full cutoff, on the fine mesh with a search for lower electronic states, and on the coarse mesh, in our DFT code, 8 runs (127 to 128 atoms): 542 to 4,869 s each on 16 vCPUs (AMD EPYC, Intel Xeon).", "single points in PBEsol, RPBE, optB86b-vdW, in our DFT code, 4 runs (127 to 128 atoms): 111 to 4,107 s each on 8 vCPUs (AMD EPYC).", "relaxations of a reference crystal or molecule in each functional, in our DFT code, 8 runs (1 to 2 atoms): 6 to 19 s each on 8 vCPUs (AMD EPYC).", "a search for forms and paths with the learned potential PET-OMat-S 1.0, which only proposes structures (127 atoms): 969 s on 8 vCPUs (AMD EPYC).", "a stretch of the search for the lowest path, which is many r²SCAN relaxations and elastic bands, in our DFT code, 4 runs (127 atoms): 3 to 4,735 s each on 16 vCPUs (AMD EPYC).", "single points in HSE06, in our DFT code (127 atoms): 110 s on one H100.", "a search for single sites' forms with the learned potential PET-OMat-S 1.0, which only proposes structures, 2 runs (127 to 128 atoms): 87 to 329 s each on 4 vCPUs (AMD EPYC).", "r²SCAN relaxations of one site, in our DFT code, 2 runs (127 to 128 atoms): 106 to 239 s each on 8 vCPUs (AMD EPYC)."]}